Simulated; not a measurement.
{"formula": "Cs2TeS4", "space_group": "C2/m", "property": "band gap", "method": {"name": "HSE06, without phonons or spin–orbit coupling, but for the values that name the coupling", "program": "dft", "known_error": "In our tests on 150 semiconductors to which it gave 1 to 4 eV, HSE06 missed the measured gap by 0.3 eV on average, and was up to about 1 eV too narrow in ionic ones."}, "notes": ["HSE06's band edges were sought on its k-mesh, at points where the ground state's bands lie at or near their edges, and where its own levels pointed to a narrower gap. So a place that symmetry doesn't fix is usually taken from those bands, and is only rough.", "The change that spin–orbit coupling makes to the gap is from HSE06 made self-consistent with it.", "Coordinates of k are in the reciprocal axes of the conventional cell."], "values": {"band_gap_eV": 2.18, "gap_type": "indirect", "valence_top_at": "near k = (0.76, 0.44, −0.3)", "conduction_bottom_at": "zone-boundary point k = (1, 0, −0.5)", "least_direct_gap_eV": 2.43, "least_direct_gap_at": "near k = (0.67, 0.43, −0.32)", "band_gap_with_spin_orbit_eV": 2.16, "least_direct_gap_with_spin_orbit_eV": 2.4}, "structure": {"cell": {"a": 11.503, "b": 8.327, "c": 5.068, "beta": 112.41}, "sites": [["Cs", "4i", 0.3216, 0, 0.6903], ["Te", "2a", 0, 0, 0], ["S", "8j", 0.0663, 0.2316, 0.7068]], "relaxed_in": "r²SCAN+rVV10", "starting_structure": "a calculated one, made by putting other elements into a structure from the Materials Project or the Crystallography Open Database and relaxing it with the learned potential PET-OMat"}, "ground_state": {"method": "r²SCAN+rVV10", "program": "dft", "energy_above_hull_meV_per_atom": 3, "band_gap_eV": 1.62, "band_gap_with_spin_orbit_eV": 1.6, "magnetic_order": "none"}, "run_times": {"this_property": ["HSE06 single point with band energies, 2 runs (7 atoms): 8 s (24 k-points, bands at 3 k-points) and 25 s (36 k-points, bands at 6 k-points) on 16 vCPUs (Intel Xeon).", "HSE06+SOC single point with band energies (7 atoms, 24 k-points, bands at 3 k-points): 49 s on 16 vCPUs (AMD EPYC).", "Together these used 22 vCPU-minutes."]}}